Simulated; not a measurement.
{"formula": "RbPuGe2Cl8", "space_group": "P-1", "property": "relaxed structure and formation energy", "method": {"name": "r²SCAN+rVV10", "program": "dft", "known_error": "On compounds of Pa to Cm in our tests, with or without rVV10, it missed over 50 measured formation enthalpies by 0.07 to 0.08 eV per atom and 147 volumes by 2.2% on average."}, "notes": ["A learned potential took the relaxation's first steps, and DFT finished it. No distortion of lower symmetry was looked for, except any that an order of spins or orbitals brings, so the crystal may be unstable against one.", "The values with spin–orbit coupling rest on a further run, with no atom moved and the spins started along c. All the others leave it out. With Pa to Cm we haven't tested the coupling's effect on the formation energy against measurement, and it can differ much between functionals and between programs.", "The hull is built from a list of measured and predicted phases of these elements, in the same method. Most of those were relaxed by a learned potential and then loosely by DFT, which in a few left the potential's cell as it was.", "In our tests the cohesive energies of Th to Cm missed by up to 1 eV per atom.", "The density takes Pu's mass number as 244.", "A label such as Cl1 counts that element's sites, in the structure's order.", "Our list of phases has no other structure of this formula, so none was compared.", "A partly filled 5f shell has several states in r²SCAN, and a calculation can end in one that is up to 0.1 eV per atom above the lowest, with another gap and another ranking of the magnetic orders.", "The moments on plutonium are the spins alone, without the orbital moment, which opposes the spin and is usually as large or larger. The real moments on plutonium, and their order, may be quite different, or they may vanish. With five 5f electrons plutonium's real moment is about 1 μB at most, and with six it is zero, so a larger spin here doesn't mean a larger real moment.", "Plutonium has no stable isotope, so this crystal is radioactive.", "With spin–orbit coupling a gap in r²SCAN+rVV10 is usually too narrow, so it needn't be nearer the real one than the gap without.", "r²SCAN+rVV10 can choose the wrong magnetic order, or give one to a crystal that really has none."], "caution": "Some of these results are doubtful; see the notes after them.", "values": {"formation_energy_eV_per_atom": -1.648, "energy_above_hull_meV_per_atom": 83, "cohesive_energy_eV_per_atom": 3.58, "band_gap_eV": 1.07, "gap_is_direct": true, "least_direct_gap_eV": 1.07, "density_g_per_cm3": 3.46, "volume_Å3_per_atom": 30.36, "magnetic_order": "ferromagnetic", "kind_of_order_is_decided_in_this_method": false, "net_moment_μB_per_formula_unit": 5.0, "formation_energy_with_spin_orbit_eV_per_atom": -1.638, "band_gap_with_spin_orbit_eV": 0.91, "dimensions_of_bonding": 3, "is_polar": false, "nearest_neighbours_Å": {"Ge–Cl": 2.29, "Pu–Cl": 2.68, "Rb–Cl": 3.17}, "neighbours": {"Rb": "6 Cl (2 at 3.17, 2 at 3.24 and 2 at 3.31 Å)", "Pu": "6 Cl (2 at 2.68, 2 at 2.73 and 2 at 2.80 Å) [PuCl₆ octahedron, angles 85 to 95°]", "Ge": "4 Cl at 2.29 to 2.77 Å [GeCl₄, all to one side, with angles of 83 to 168°]", "Cl1 and Cl3": "1 Pu at 2.68 to 2.73 Å, 1 Ge at 2.63 to 2.77 Å and 1 Rb at 3.17 to 3.24 Å", "Cl2": "1 Ge at 2.41 Å and 1 Pu at 2.80 Å", "Cl4": "1 Ge at 2.29 Å and 1 Rb at 3.31 Å"}, "lowest_mixture_of_other_formulas": [{"formula": "RbGeCl3", "space_group": "P2_1/m", "share_of_atoms": 0.417, "formation_energy_eV_per_atom": -1.565, "structure_is_from": "the Materials Project"}, {"formula": "PuCl3", "space_group": "P6_3/m", "share_of_atoms": 0.333, "formation_energy_eV_per_atom": -2.514, "structure_is_from": "the Materials Project"}, {"formula": "GeCl4", "space_group": "P2_1/c", "share_of_atoms": 0.208, "formation_energy_eV_per_atom": -1.155, "structure_is_from": "the Materials Project"}, {"formula": "Ge", "share_of_atoms": 0.042}], "energy_above_that_mixture_meV_per_atom": 83}, "structure": {"cell": {"a": 5.978, "b": 6.698, "c": 9.2, "alpha": 82.41, "beta": 86.3, "gamma": 88.11}, "sites": [["Rb", "1a", 0, 0, 0], ["Pu", "1b", 0, 0, 0.5], ["Ge", "2i", 0.4875, 0.4827, 0.2567], ["Cl", "2i", 0.2412, 0.8337, 0.2899], ["Cl", "2i", 0.2585, 0.346, 0.4695], ["Cl", "2i", 0.2774, 0.8574, 0.7159], ["Cl", "2i", 0.2496, 0.3956, 0.0921]], "relaxed_in": "r²SCAN+rVV10", "before_relaxation": {"source": "a calculated one from the Alexandria database", "space_group": "P-1", "cell": {"a": 6.339, "b": 7.043, "c": 9.388, "alpha": 87, "beta": 89.9, "gamma": 85.21}, "sites": [["Rb", "1a", 0, 0, 0], ["Pu", "1b", 0, 0, 0.5], ["Ge", "2i", 0.4581, 0.4498, 0.2732], ["Cl", "2i", 0.2134, 0.8067, 0.2992], ["Cl", "2i", 0.237, 0.3169, 0.4593], ["Cl", "2i", 0.2728, 0.8615, 0.7135], ["Cl", "2i", 0.2748, 0.3647, 0.0799]]}}, "notes_on_the_results": {"notes": ["Through its 6 Cl, Pu shares corners with 6 Ge. Through its 4 Cl, Ge shares corners with 3 Pu. That count leaves out Rb.", "The formation energy is relative to bcc Rb, distorted δ-Pu (not its usual form, antiferromagnetic in r²SCAN+rVV10, unlike the real metal), diamond Ge and Cl₂ molecules.", "The magnetic order is undecided, since the lowest states are too close to rank with confidence.", "The band gap is direct, at the zone-boundary point k = (0.5, 0.5, 0.5). Both edges of the gap belong to the majority spin. The valence bands are as high at the zone-boundary point k = (0, 0.5, 0), to within 0.01 eV. r²SCAN puts the filled 5f levels of plutonium too high and the empty ones too low, so the real gap may be much wider than r²SCAN's, as it was by 1.5 to 2 eV in our tests of three dioxides. Here k is in the reciprocal axes of the conventional cell."]}, "run_times": {"relaxation_and_ground_state": ["The learned potential PET-OMat, first guess at the structure, which DFT may not use (12 atoms): 9 s on 4 vCPUs (AMD EPYC).", "r²SCAN+rVV10 single point, 18 runs (spin-polarised): from 17 s (12 atoms, 32 k-points, light settings) to 2.4 min (12 atoms, 24 k-points) on 16 vCPUs (Intel Xeon), summing to 19 min.", "r²SCAN+rVV10 single point (24 atoms, 60 k-points, spin-polarised): 6.3 min on 32 vCPUs (Intel Xeon).", "r²SCAN+rVV10 relaxation, 2 runs (12 atoms, spin-polarised): 4.3 min (32 k-points, 2 steps) and 21 min (24 k-points, 26 steps) on 16 vCPUs (Intel Xeon).", "r²SCAN+rVV10 relaxation, 4 runs (spin-polarised, 2 steps): from 4.1 min (12 atoms, 120 k-points) to 10 min (24 atoms, 60 k-points) on 32 vCPUs (Intel Xeon), summing to 28 min.", "r²SCAN+rVV10 relaxation, with its SCF unconverged, 4 runs (spin-polarised): from 2.8 min (12 atoms, 32 k-points) to 7.0 min (24 atoms, 60 k-points) on 16 vCPUs (Intel Xeon), summing to 19 min.", "r²SCAN+rVV10 single point with band energies, 3 runs (12 atoms, spin-polarised): from 3.9 min (18 k-points, bands at 18 k-points) to 18 min (120 k-points, bands at 45 k-points) on 16 vCPUs (Intel Xeon), summing to 33 min.", "r²SCAN+rVV10+SOC single point with band energies, 2 runs (12 atoms, 18 k-points): 4.0 min (bands at 18 k-points) and 17 min (with a search for the band edges over many further k-points) on 16 vCPUs (Intel Xeon).", "Together these used 50 vCPU-hours."]}}